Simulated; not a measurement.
{"formula": "Cr(C3H6O)2(SCN)2", "space_group": "P-1", "property": "band gap and magnetic moments under pressure", "method": {"name": "r²SCAN+rVV10, from cells of slightly less and more volume with the shape and atoms relaxed, at 0 K", "program": "dft", "known_error": "In our tests of r²SCAN on nine mostly stiff crystals without moments, the gap's dE/d ln V was on average 1.0 eV from the measured one and its dE/dP 7 meV per GPa, though a soft crystal's error per GPa can be many times that, and those tests say nothing of a magnet's slopes."}, "notes": ["Its molecules, chains or layers are only weakly bound to one another, so the modulus, and any slope per GPa, is rough.", "The remaining notes are on the crystal's structure and ground state.", "Without a U, the gap in r²SCAN+rVV10 of a compound with moments on an open d shell can be several times too narrow.", "r²SCAN+rVV10 can choose the wrong magnetic order, or give one to a crystal that really has none."], "values": {"gap_slope_with_pressure_meV_per_GPa": -246, "gap_slope_with_log_volume_eV": 3.0, "least_direct_gap_slope_with_log_volume_eV": 3.0, "log_moment_slope_with_log_volume": 0.09, "hydrostatic_bulk_modulus_GPa": 12.2}, "structure": {"cell": {"a": 5.668, "b": 7.584, "c": 7.703, "alpha": 108.22, "beta": 99.58, "gamma": 99.09}, "sites": [["N", "2i", 0.2231, 0.8438, 0.8849], ["H", "2i", 0.0457, 0.7885, 0.5381], ["H", "2i", 0.1009, 0.5748, 0.3979], ["H", "2i", 0.1878, 0.3624, 0.6604], ["H", "2i", 0.3952, 0.6743, 0.1768], ["H", "2i", 0.463, 0.9256, 0.2437], ["H", "2i", 0.4827, 0.8093, 0.4163], ["Cr", "1a", 0, 0, 0], ["C", "2i", -0.0098, 0.3099, 0.6072], ["C", "2i", 0.1182, 0.7961, 0.2814], ["C", "2i", 0.3823, 0.8071, 0.2814], ["C", "2i", 0.3845, 0.7791, 0.8318], ["O", "2i", 0.0139, 0.1295, 0.8056], ["S", "2i", 0.3899, 0.3033, 0.2406]], "relaxed_in": "r²SCAN+rVV10", "starting_structure": "a measured one from the Crystallography Open Database"}, "ground_state": {"method": "r²SCAN+rVV10", "program": "dft", "energy_above_hull_meV_per_atom": 218, "band_gap_eV": 1.17, "magnetic_order": "antiferromagnetic"}, "notes_on_the_results": {"notes": ["With 2% less and more volume (steps of 0.02 in ln V), and the shape and atoms relaxed, in the same magnetic order, the pressure changes by +0.26 and −0.22 GPa, which is a bulk modulus of 12.2 GPa. Each 1% of volume changes a by 0.23%, b by 0.37% and c by 0.16%, and the angles too.", "The r²SCAN+rVV10 gap changes by −64 meV when squeezed and by +56 meV when stretched, so dE/d ln V is 3.00 eV and dE/dP is −245.8 meV per GPa.", "The gap stays direct, so the least direct gap has nearly the same slope.", "The integral of the spin density's size, which is 0.16 μB per atom, changes by −0.20% when squeezed and by +0.16% when stretched, so d ln m/d ln V is 0.09.", "The remaining notes are on the crystal's structure and ground state.", "Its volume ends 6% smaller than in the measured structure from which it began. The calculation leaves out thermal and zero-point expansion."]}, "run_times": {"this_property": ["r²SCAN+rVV10 relaxation in a fixed cell, 11 runs (54 atoms, 75 k-points, spin-polarised): from 41 s (1 step) to 1.8 min (7 steps) on 16 vCPUs (AMD EPYC), summing to 14 min.", "r²SCAN+rVV10 single point with band energies, 3 runs (54 atoms, 75 k-points, spin-polarised): from 52 s (bands at 54 k-points) to 78 s (bands at 68 k-points) on 16 vCPUs (AMD EPYC), summing to 3.1 min.", "Together these used 4.6 vCPU-hours."]}}